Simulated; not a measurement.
{"formula": "Cs2KSb2Cl9", "space_group": "P-3m1", "property": "electric field gradients and quadrupole couplings", "method": {"name": "r²SCAN+rVV10", "program": "dft", "known_error": "In our tests on 74 crystals, 83 quadrupole couplings of various elements lay typically 10% from the measured ones, and within 25% four times in five, though small ones can be far off."}, "notes": ["The gradients are for atoms at rest. Vzz is the tensor's principal value of largest size. A coupling is the size of eQVzz/h, for the isotope's tabulated quadrupole moment Q (Stone, IAEA, INDC(NDS)-0833, 2021). A site's number counts its element's sites in the structure's order.", "Spin–orbit coupling is left out, which can move the gradients at and beside Sb. In our tests it moved some heavy elements' by next to nothing, and Bi's in Bi₂Se₃ by over half.", "The remaining notes are on the crystal's structure and ground state.", "The gap of a halide in r²SCAN+rVV10 is typically 25 to 35% too narrow, by our tests.", "With spin–orbit coupling a gap in r²SCAN+rVV10 is usually too narrow, so it needn't be nearer the real one than the gap without."], "values": {"sites": {"Cs": {"Vzz_1e21_V_per_m2": 0.74, "asymmetry": 0.0, "isotope": "133Cs", "quadrupole_coupling_size_MHz": 0.061, "highest_NQR_line_MHz": 0.013}, "K": {"Vzz_1e21_V_per_m2": 0.017, "asymmetry": 0.0, "isotope": "39K", "quadrupole_coupling_size_MHz": 0.025, "highest_NQR_line_MHz": 0.013}, "Sb": {"Vzz_1e21_V_per_m2": -4.66, "asymmetry": 0.0, "isotope": "121Sb", "quadrupole_coupling_size_MHz": 61.2, "highest_NQR_line_MHz": 18.4}, "Cl1": {"Vzz_1e21_V_per_m2": 11.1, "asymmetry": 0.14, "Vzz_axis": "towards a neighbouring Sb", "isotope": "35Cl", "quadrupole_coupling_size_MHz": 22.0, "highest_NQR_line_MHz": 11.0}, "Cl2": {"Vzz_1e21_V_per_m2": 12.9, "asymmetry": 0.02, "Vzz_axis": "towards a neighbouring Sb", "isotope": "35Cl", "quadrupole_coupling_size_MHz": 25.5, "highest_NQR_line_MHz": 12.7}}}, "structure": {"cell": {"a": 7.417, "c": 9.251}, "sites": [["Cs", "2d", "1/3", "2/3", 0.3332], ["K", "1a", 0, 0, 0], ["Sb", "2d", "1/3", "2/3", 0.8097], ["Cl", "3e", 0.5, 0, 0], ["Cl", "6i", 0.1685, 0.8315, 0.6637]], "relaxed_in": "r²SCAN+rVV10", "starting_structure": "a calculated one, made by putting other elements into a structure from the Materials Project or the Crystallography Open Database and relaxing it with the learned potential PET-OMat"}, "ground_state": {"method": "r²SCAN+rVV10", "program": "dft", "energy_above_hull_meV_per_atom": 22, "magnetic_order": "none"}, "notes_on_the_results": {"notes": ["By Löwdin's projections, Cl1's p orbital along the axis of Vzz holds 1.68 electrons, and the two across it 1.92 each on average; Cl2's p orbital along the axis of Vzz holds 1.64 electrons, and the two across it 1.89 each on average. These counts move charge from anions to cations, so they compare only between sites with like neighbours, and to about 0.03 electron. In our tests such counts followed large changes of a gradient, but not always those of about 10%."]}, "run_times": {"this_property": ["r²SCAN+rVV10 single point with electric field gradients (14 atoms, 100 k-points): 27 s on 4 vCPUs (Intel Xeon).", "r²SCAN+rVV10 single point (14 atoms, 100 k-points): 34 s on 4 vCPUs (Intel Xeon).", "Together these used 4.1 vCPU-minutes."]}}